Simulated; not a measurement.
{"material": "amorphous Al₅₅B₃₇Zr₈ oxide", "family": "silicate glasses and oxynitrides", "design": {"base": "Al", "second": "B", "second_percent": 37, "third": "Zr", "third_percent": 8, "fourth": null, "fourth_percent": 0, "nitrogen": 0}, "nominal_atomic_percent": {"Al": 21.65, "B": 14.57, "O": 60.63, "Zr": 3.15}, "method": "One cell of this glass, which learned potentials quenched from the melt and DFT then relaxed. One cell's values scatter about the glass's. Springs kept the hot anions from pairing. So fast a quench leaves more disorder than a real glass has, and the composition may really crystallise or unmix. VASP then calculated the cells in r²SCAN+rVV10 at one k-point, without spin. A cell counts as relaxed if no force is over 0.15 eV/Å. A learned potential proposes how the ions follow a strain or a field, and directions in which it slides are pinned. That can leave one cell's modulus a fifth too high. The moduli are Voigt's averages, an upper bound. Neighbours are counted within 1.32 times the cation's usual distance to its three nearest anions, and their means are over the cations. The mean bond length averages each kind of bond's median. The formation energy is from the elements' crystals and molecules, whose runs had their own cutoff and k-meshes, with no correction. The electrons' responses are plain r²SCAN's. The spectrum is of independent electrons on a finer mesh, with the empty bands raised by HSE06's shift. Tauc's line is fitted where α is 30,000 to 200,000 per cm, and no gap is given where it ends well below the cells' lowest transitions. The index is at 633 nm, from ε∞ in a finite field, with that spectrum's dispersion.", "check_against_measurements": {"summary": "Against measurements on dense films and bulk glasses of oxides and oxynitrides, this method's mean error, and its root-mean-square error in a change, were: density 1% low and 5% (45 cases); Young's modulus 18% low and 21% (29 cases); index 1% high and 3% (34 cases); dielectric constant κ 3% low and 37% (76 cases); Tauc gap 13% low and 23% (31 cases, and 1 with no value). Over amorphous materials of all sorts, they were 1% high and 2% for 50 bond lengths, and 1% high and 13% for 53 coordination numbers. No formation energy or thermal conductivity was compared.", "properties": {"density": {"bar": "met", "least_change_taken_as_resolved": "12%"}, "Young's modulus": {"bar": "missed, with an error in a change of 21% (23% among films), against a bar of 11% and 64% for predicting no change", "least_change_taken_as_resolved": "26%"}, "refractive index": {"bar": "missed, with an error in a change of 4.1% among films, against a bar of 3.5% and 19% for predicting no change", "least_change_taken_as_resolved": "7%"}, "dielectric constant κ": {"bar": "missed, with an error in a change of 37% (45% among films), against a bar of 15% and 90% for predicting no change", "least_change_taken_as_resolved": "45%"}, "Tauc gap": {"bar": "missed, with an error in a change of 23%, against a bar of 9% and 39% for predicting no change", "least_change_taken_as_resolved": "26%"}, "mean bond length": {"bar": "missed, with an error in a change of 2.7% among films, against a bar of 2% and 22% for predicting no change", "least_change_taken_as_resolved": "4%"}, "mean coordination number": {"bar": "missed, with an error in a change of 13% (15% among films), against a bar of 10% and 69% for predicting no change", "least_change_taken_as_resolved": "17%"}}}, "atoms_in_the_cell": {"Al": 21, "B": 15, "O": 60, "Zr": 3}, "density_g_per_cm3": 2.931, "youngs_modulus_gpa": 103.891, "mean_coordination": 4.154, "mean_bond_length_angstrom": 1.721, "formation_energy_ev_per_atom": -2.961, "static_dielectric_constant": 7.088, "refractive_index": 1.649, "tauc_gap_ev": 6.074, "bulk_modulus_gpa": 68.349, "shear_modulus_gpa": 41.668, "electronic_dielectric_constant": 2.678, "hse06_gap_between_levels_at_gamma_ev": 6.075, "failures": [], "structure_from_the_learned_potential": {"cubic_cell_side_angstrom": 10.367, "positions_angstrom": {"Al": [[3.21, 4.742, 2.023], [8.511, 10.087, 5.703], [4.036, 9.833, 0.036], [8.562, 7.741, 6.88], [5.275, 2.101, 1.927], [1.519, 8.111, 9.518], [9.822, 5.491, 5.185], [10.179, 10.306, 8.247], [1.371, 0.809, 5.387], [0.222, 7.381, 1.663], [1.522, 3.681, 6.475], [3.031, 0.01, 7.582], [3.474, 2.908, 4.371], [4.93, 7.109, 3.641], [8.062, 7.653, 3.599], [6.116, 9.55, 7.619], [7.672, 5.094, 7.697], [2.682, 8.572, 2.234], [4.645, 5.52, 8.727], [0.83, 2.293, 8.683], [4.152, 9.182, 5.254]], "B": [[0.698, 3.916, 0.688], [5.624, 7.044, 6.609], [6.915, 5.713, 4.815], [0.633, 0.44, 0.162], [9.133, 3.188, 6.392], [6.255, 0.419, 10.212], [0.877, 6.589, 6.905], [3.592, 2.817, 8.308], [6.978, 5.761, 10.257], [10.327, 4.613, 2.846], [6.527, 9.621, 3.753], [9.14, 6.585, 9.608], [2.666, 0.832, 2.624], [5.891, 4.195, 1.101], [4.107, 7.007, 0.835]], "O": [[0.18, 5.941, 2.645], [10.226, 7.138, 10.155], [2.653, 10.043, 5.707], [4.641, 3.76, 1.487], [1.945, 4.356, 0.886], [2.077, 2.466, 5.366], [8.258, 2.381, 5.799], [1.863, 7.707, 0.873], [10.064, 0.282, 5.022], [0.404, 9.598, 9.757], [3.665, 1.757, 2.9], [2.864, 10.277, 1.605], [4.329, 8.356, 0.997], [8.308, 8.366, 5.195], [7.479, 0.871, 10.23], [10.238, 4.171, 4.12], [9.134, 9.341, 7.328], [1.568, 0.758, 3.428], [7.755, 10.303, 3.823], [2.902, 9.323, 9.126], [4.541, 9.601, 6.971], [6.725, 5.774, 6.213], [5.201, 0.775, 0.727], [8.788, 6.51, 8.265], [0.118, 3.585, 9.838], [6.192, 5.513, 0.977], [3.632, 8.355, 3.696], [6.348, 2.214, 3.244], [1.265, 5.384, 6.29], [0.007, 2.882, 6.92], [9.578, 1.439, 8.856], [2.239, 3.251, 8.033], [7.028, 0.246, 6.546], [1.375, 7.254, 7.943], [6.712, 7.902, 7.288], [3.823, 1.492, 8.251], [1.236, 0.648, 7.436], [5.937, 5.672, 3.918], [6.433, 8.327, 3.202], [3.978, 6.377, 2.102], [3.044, 4.396, 3.679], [7.853, 3.602, 8.601], [10.172, 0.604, 1.255], [5.173, 7.634, 5.39], [5.741, 9.821, 9.361], [4.619, 6.523, 7.356], [10.152, 3.758, 1.743], [8.891, 4.577, 6.427], [3.925, 6.316, 10.082], [6.453, 5.674, 9.008], [4.454, 3.801, 8.621], [6.742, 3.179, 0.862], [5.458, 10.203, 4.369], [1.002, 8.605, 2.916], [8.274, 6.022, 0.155], [4.777, 2.697, 5.504], [10.118, 7.0, 6.151], [9.065, 8.231, 2.303], [8.215, 5.988, 4.299], [1.504, 1.359, 10.093]], "Zr": [[8.489, 2.643, 10.099], [10.027, 10.052, 2.999], [6.396, 1.75, 5.105]]}}, "structure_relaxed_by_dft": {"cubic_cell_side_angstrom": 10.359, "positions_angstrom": {"Al": [[3.203, 4.744, 2.028], [8.501, 10.067, 5.704], [4.028, 9.85, 0.033], [8.541, 7.725, 6.876], [5.275, 2.104, 1.927], [1.518, 8.108, 9.511], [9.806, 5.479, 5.163], [10.175, 10.288, 8.24], [1.367, 0.809, 5.382], [0.226, 7.393, 1.667], [1.543, 3.69, 6.473], [3.025, 10.354, 7.574], [3.468, 2.918, 4.367], [4.916, 7.096, 3.631], [8.057, 7.646, 3.59], [6.101, 9.535, 7.614], [7.67, 5.084, 7.692], [2.685, 8.585, 2.221], [4.648, 5.497, 8.73], [0.825, 2.3, 8.663], [4.138, 9.163, 5.248]], "B": [[0.699, 3.934, 0.665], [5.605, 7.023, 6.603], [6.908, 5.691, 4.807], [0.634, 0.462, 0.167], [9.133, 3.181, 6.401], [6.261, 0.419, 10.213], [0.878, 6.599, 6.888], [3.603, 2.794, 8.324], [6.987, 5.75, 10.261], [10.311, 4.617, 2.836], [6.506, 9.603, 3.749], [9.149, 6.569, 9.602], [2.658, 0.85, 2.618], [5.893, 4.21, 1.122], [4.104, 7.014, 0.829]], "O": [[0.178, 5.954, 2.661], [10.226, 7.142, 10.148], [2.649, 10.037, 5.694], [4.644, 3.77, 1.517], [1.948, 4.365, 0.884], [2.084, 2.461, 5.367], [8.266, 2.361, 5.806], [1.873, 7.694, 0.87], [10.054, 0.276, 5.027], [0.408, 9.6, 9.762], [3.666, 1.769, 2.903], [2.858, 10.289, 1.593], [4.322, 8.368, 0.993], [8.282, 8.347, 5.195], [7.494, 0.857, 10.262], [10.223, 4.15, 4.104], [9.12, 9.325, 7.327], [1.554, 0.781, 3.419], [7.744, 10.279, 3.83], [2.896, 9.318, 9.123], [4.525, 9.561, 6.971], [6.733, 5.763, 6.209], [5.197, 0.786, 0.726], [8.783, 6.502, 8.261], [0.126, 3.602, 9.804], [6.198, 5.53, 0.995], [3.617, 8.347, 3.689], [6.376, 2.171, 3.229], [1.271, 5.387, 6.286], [0.022, 2.896, 6.929], [9.569, 1.429, 8.846], [2.259, 3.241, 8.024], [7.012, 0.234, 6.541], [1.369, 7.282, 7.922], [6.693, 7.886, 7.292], [3.823, 1.463, 8.269], [1.236, 0.64, 7.425], [5.913, 5.651, 3.926], [6.42, 8.304, 3.197], [3.981, 6.374, 2.097], [3.017, 4.404, 3.683], [7.864, 3.591, 8.589], [10.153, 0.636, 1.252], [5.157, 7.616, 5.384], [5.74, 9.826, 9.349], [4.604, 6.462, 7.333], [10.123, 3.789, 1.71], [8.882, 4.57, 6.415], [3.938, 6.32, 10.066], [6.455, 5.655, 9.012], [4.471, 3.774, 8.648], [6.741, 3.193, 0.866], [5.439, 10.19, 4.364], [0.997, 8.638, 2.879], [8.297, 5.978, 0.157], [4.786, 2.71, 5.487], [10.096, 6.991, 6.136], [9.055, 8.236, 2.296], [8.205, 5.978, 4.281], [1.5, 1.383, 10.082]], "Zr": [[8.492, 2.637, 10.103], [9.992, 10.07, 2.996], [6.401, 1.749, 5.102]]}}, "run_times": ["melt and quench on the learned potential PET-MAD-S 1.6 (with VASP's single points, to correct its pressure), 6 runs (99 to 102 atoms): 5,768 to 6,021 s each on 4 vCPUs (AMD EPYC).", "r²SCAN+rVV10 relaxation in VASP, 6 runs (99 to 102 atoms): 191 to 746 s each on 16 vCPUs (AMD EPYC, Intel Xeon).", "r²SCAN response to a field in VASP, 4 runs (99 atoms): 551 to 1,464 s each on 16 vCPUs (AMD EPYC, Intel Xeon).", "r²SCAN+rVV10 force constants in VASP, 4 runs (99 atoms): 370 to 616 s each on 16 vCPUs (AMD EPYC, Intel Xeon).", "r²SCAN+rVV10 elastic constants in VASP, 6 runs (99 to 102 atoms): 569 to 1,193 s each on 16 vCPUs (AMD EPYC, Intel Xeon).", "HSE06 levels in VASP, 4 runs (99 atoms): 100 to 129 s each on 16 vCPUs (AMD EPYC, Intel Xeon).", "r²SCAN optical spectrum in VASP, 4 runs (99 atoms): 388 to 567 s each on 16 vCPUs (AMD EPYC, Intel Xeon)."]}